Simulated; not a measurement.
{"formula": "Ac2MgSnO6", "space_group": "P2_1/c", "property": "Bader charges", "method": {"name": "r²SCAN, with Bader's analysis of the density", "program": "our DFT code", "known_error": "In our tests on over 100 crystals, our DFT code's and VASP's mean charges of an element differed by 0.01 e in the median, and by about 0.3 e at most, in perchlorates, where our DFT code's match a calculation with all the electrons."}, "notes": ["A Bader charge is not an oxidation state: in a salt it's usually smaller, and in an alloy it also counts how the atoms share the space.", "Our own script averages the atoms' charges, and gives any maximum of the density on a bond between two like atoms of a non-metal or metalloid to those atoms.", "The values leave out spin–orbit coupling.", "The remaining notes are on the crystal's structure and ground state.", "The gap in r²SCAN is typically 20 to 30% too narrow, by our tests."], "values": {"mean_charges_e": {"Mg": 1.76, "Ac": 2.27, "Sn": 2.51, "O": -1.47}, "mean_basin_volumes_Å3": {"Mg": 4.5, "Ac": 20.6, "Sn": 9.4, "O": 13.3}}, "structure": {"cell": {"a": 5.771, "b": 5.756, "c": 9.972, "beta": 125.32}, "sites": [["Mg", "2a", 0, 0, 0], ["Ac", "4e", 0.2439, 0.0218, 0.7497], ["Sn", "2d", 0.5, 0, 0.5], ["O", "4e", 0.1885, 0.2235, 0.4621], ["O", "4e", 0.2389, 0.7254, 0.4617], ["O", "4e", 0.3221, 0.0123, 0.2516]], "relaxed_in": "r²SCAN", "starting_structure": "a calculated one from the Alexandria database"}, "ground_state": {"method": "r²SCAN", "program": "our DFT code", "energy_above_hull_meV_per_atom": 0, "magnetic_order": "none"}, "run_times": {"this_property": ["Our DFT code, r²SCAN single point with Bader charges (20 atoms, 150 k-points): 22 s on 16 vCPUs (Intel Xeon)."]}}